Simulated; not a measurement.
{"formula": "Ca2Bi2O7", "space_group": "Imma", "property": "large polarons", "method": {"name": "r²SCAN, by Fröhlich's model and Feynman's solution of it, from the band masses, the Born charges and the vibrations at Γ", "program": "dft", "known_error": "In our tests on six simple semiconductors and halides, the electrons' coupling lay within 20% of the value that follows from measurements in five (listed by Devreese, arXiv:cond-mat/0004497) and was half of it in CuCl (whose measured phonon we took from memory), and holes, edges of d or f bands and compounds of Pb, Bi or Po weren't tested."}, "notes": ["Spin–orbit coupling is left out. Where the edge is made of the p, d or f levels of Bi, it can change a mass severalfold, and the other values change with the mass.", "Masses are in electron masses, at the polar phonons' energy from each band edge, and α is the Fröhlich coupling. The model leaves out short-range forces, which can trap a carrier whatever its α.", "Here k is in the reciprocal vectors of the cell that is given."], "caution": "Some of these results are doubtful; see the notes after them.", "values": {"electron_frohlich_coupling": null, "electron_polaron_binding_meV": null, "electron_polaron_mass_m_e": null, "hole_frohlich_coupling": null, "hole_polaron_binding_meV": null, "hole_polaron_mass_m_e": null, "mean_longitudinal_polar_phonon_meV": null}, "structure": {"cell": {"a": 7.655, "b": 10.629, "c": 7.642}, "sites": [["Ca", "4a", 0, 0, 0], ["Ca", "4c", 0.25, 0.25, 0.25], ["Bi", "4b", 0, 0, 0.5], ["Bi", "4d", 0.25, 0.25, 0.75], ["O", "4e", 0, 0.25, 0.8531], ["O", "8h", 0, 0.0971, 0.2641], ["O", "16j", 0.2177, 0.1182, 0.5525]], "relaxed_in": "r²SCAN", "starting_structure": "a guess, made by putting other elements into another crystal's structure, and relaxing or resizing it with learned potentials"}, "ground_state": {"method": "r²SCAN", "program": "dft", "energy_above_hull_meV_per_atom": 0, "magnetic_order": "none"}, "notes_on_the_results": {"notes": ["A vibration at Γ is imaginary, at 75i cm⁻¹, so the crystal would distort. That vibration's kinetic energy is 49% O and 49% Ca.", "ε∞ is 4.84. What follows is for the undistorted crystal, and leaves out any vibration that stays imaginary with the long wave's own field. By the others, 1/ε∞ − 1/ε₀, as a mean over directions, is 0.157. The longitudinal polar modes that screen most lie between 25 and 84 meV. One mean stands for them only roughly. Of all this, only ε∞ counts as a value.", "Electrons, at Γ: the conductivity mass is 0.29, and α uses ⟨√m⟩² = 0.29. Summed over the polar modes, α is 1.44, and with a mean phonon of 50 meV the length √(ħ/2mω) is 16.0 Å. The polaron is bound by 74.3 meV, and its mass is 0.38. None of these numbers for the electrons counts as a value, since the crystal would distort.", "Holes, at the zone-boundary point k = (0.5, 0, 0.5): the conductivity mass is 2.8, and α uses ⟨√m⟩² = 3.8. Summed over the polar modes, α is 5.04, and with a mean phonon of 52 meV the length √(ħ/2mω) is 4.4 Å. The polaron is bound by 282 meV, and its mass is 93. With the band's anisotropy, the coupling is taken to add to the polaron's mass as α = 8.07 would in a round band. By direction and band, the masses run from about 1.5 to 48 or more, so one mass stands for them only roughly. The polaron's mass is unsure, since at so strong a coupling it rises steeply with any error in α, and the carrier may trap itself. Another valley at a point near k = (0.08, 1, 0), 0.05 eV further from the gap, is left out. None of these numbers for the holes counts as a value, since the crystal would distort.", "With so narrow a calculated gap, ε∞ and a light band's mass can be far off, and the polarons' values with them.", "The remaining notes are on the crystal's structure and ground state.", "At its size, the gap in r²SCAN is typically 20 to 40% too narrow, by our tests, and can be under half the real one."]}, "run_times": {"this_property": ["r²SCAN DFPT Γ-point phonons, permittivity and Born charges with their ground state (22 atoms, 4×4×4 k-mesh, 4×4×4 k-mesh for the density and further k-points of its own for the field's response): 3.3 min on 16 vCPUs (AMD EPYC).", "r²SCAN single point with band energies, 2 runs (22 atoms, 3×3×3 k-mesh): 12 s (bands at 56 k-points) and 14 s (bands at 105 k-points) on 16 vCPUs (AMD EPYC).", "r²SCAN single point with band energies, 3 runs (22 atoms, 3×3×3 k-mesh): from 10 s (bands at 4 k-points) to 15 s (bands at 15 k-points) on 4 vCPUs (AMD EPYC), summing to 38 s.", "Together these used 63 vCPU-minutes."]}}